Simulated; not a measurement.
{"formula": "AgPtGaO4", "space_group": "Imma", "property": "elastic stiffness", "method": {"name": "r²SCAN, from the stresses under strains of about 1% with the atoms relaxed, at 0 K", "program": "dft", "known_error": "In our tests of r²SCAN on semiconductors and insulators without moments, the bulk modulus was typically 6% from the measured one (167 crystals), and the shear modulus 4%, mostly too high (57)."}, "notes": ["The constants are the independent ones, in Voigt's notation, with x along a and y in the plane of a and b.", "The first three moduli are a polycrystal's, as Hill's means of Reuss's and Voigt's bounds, and they give the sound speeds and the Debye temperature. The hydrostatic bulk modulus is a single crystal's, in the limit of zero pressure. The minimum conductivity is Cahill's estimate of what vibrations alone would carry in the same solid fully disordered, at high temperature, and isn't the crystal's.", "An elastically stable crystal can still have unstable vibrations.", "The values leave out spin–orbit coupling.", "The remaining notes are on the crystal's structure and ground state.", "r²SCAN puts Cu's and Ag's filled d levels too high, so such a compound's gap is typically 0.8 to 1.5 eV too narrow, and can close."], "values": {"bulk_modulus_GPa": 163, "shear_modulus_GPa": 45.6, "young_modulus_GPa": 125, "poisson_ratio": 0.37, "elastically_stable": true, "elastic_constants_GPa": {"C11": 204, "C12": 113, "C13": 127, "C22": 294, "C23": 153, "C33": 209, "C44": 64.8, "C55": 40.7, "C66": 30.1}, "density_g_per_cm3": 8.57, "hydrostatic_bulk_modulus_GPa": 160, "bulk_modulus_bounds_GPa": [160, 166], "shear_modulus_bounds_GPa": [43.1, 48.1], "universal_anisotropy_index": 0.61, "bulk_over_shear_modulus": 3.58, "young_moduli_along_x_y_z_GPa": [125, 178, 101], "linear_compressibilities_along_x_y_z_per_TPa": [2.9, 1.15, 2.18], "longitudinal_sound_speed_km_per_s": 5.11, "transverse_sound_speed_km_per_s": 2.31, "mean_sound_speed_km_per_s": 2.6, "debye_temperature_K": 337, "minimum_lattice_thermal_conductivity_W_per_m_K": 1.0}, "structure": {"cell": {"a": 6.01, "b": 6.388, "c": 8.816}, "sites": [["Ag", "4e", 0, 0.25, 0.6455], ["Pt", "4a", 0, 0, 0], ["Ga", "4c", 0.25, 0.25, 0.25], ["O", "8h", 0, 0.0474, 0.2292], ["O", "8i", 0.2114, 0.25, 0.0204]], "relaxed_in": "r²SCAN", "starting_structure": "a calculated one from the Alexandria database"}, "ground_state": {"method": "r²SCAN", "program": "dft", "energy_above_hull_meV_per_atom": 46, "magnetic_order": "none"}, "run_times": {"this_property": ["r²SCAN relaxation in a fixed cell for the elastic constants, 7 runs (14 atoms, 5×5×5 k-mesh): from 5 s (1 step) to 15 s (4 steps) on 16 vCPUs (AMD EPYC), summing to 81 s."]}}